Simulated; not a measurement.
{"formula": "Rb2CuAuS2", "space_group": "C2/m", "property": "effective masses", "method": {"name": "r²SCAN+rVV10 without spin–orbit coupling or phonons, as the bare bands' conductivity masses, averaged over each edge's carriers at 300 K", "program": "The DFT code and BoltzTraP2 26.3.1", "known_error": "In our tests against HSE06 with spin–orbit coupling, r²SCAN's mean masses were 8% off for the electrons of 12 semiconductors and 13% off for the holes of nine, which were mostly too light."}, "notes": ["A carrier's mass is the harmonic mean over directions.", "The distance to the next band is the least at one k-point, among the states within 0.1 eV of the edge.", "Spin–orbit coupling on its heavy atoms can change the masses markedly.", "Coordinates of k are in the reciprocal axes of the conventional cell.", "The remaining notes are on the crystal's structure and ground state.", "r²SCAN+rVV10 puts Cu's and Ag's filled d levels too high, so such a compound's gap is typically 0.6 to 1.1 eV too narrow, and can close."], "structure": {"cell": {"a": 14.646, "b": 4.841, "c": 5.187, "beta": 91.23}, "sites": [["Rb", "4i", 0.3496, 0, 0.2602], ["Cu", "2a", 0, 0, 0], ["Au", "2c", 0, 0, 0.5], ["S", "4i", 0.1251, 0, 0.226]], "relaxed_in": "r²SCAN+rVV10", "starting_structure": "a calculated one from the Open Quantum Materials Database"}, "values": {"electron_mass_mₑ": 0.36, "electron_masses_by_direction_mₑ": {"at 5° from c": 0.15, "along b": 1.1, "at 5° from the normal to the bc plane": 1.8}, "electron_density_of_states_mass_mₑ": 0.68, "effective_density_of_conduction_states_at_300_K_per_cm3": 1.4e+19, "conduction_bottom_at": "Γ", "distance_to_the_next_conduction_band_eV": 0.31, "hole_mass_mₑ": 0.51, "hole_masses_by_direction_mₑ": {"along c": 0.17, "along b": 12, "along a": 32}, "hole_density_of_states_mass_mₑ": 2.7, "effective_density_of_valence_states_at_300_K_per_cm3": 1.1e+20, "valence_top_at": "zone-boundary point k = (1, 0, 0)", "distance_to_the_next_valence_band_eV": 0.33}, "ground_state": {"method": "r²SCAN+rVV10", "program": "dft", "energy_above_hull_meV_per_atom": 15, "magnetic_order": "none"}, "run_times": {"this_property": ["r²SCAN+rVV10 single point with band energies, 2 runs (6 atoms, 60 k-points): 10 s (bands at 10 k-points) and 18 s (bands at 80 k-points) on 4 vCPUs (Intel Xeon).", "r²SCAN+rVV10 single point with band energies, 4 runs (6 atoms, 60 k-points): from 6 s (bands at 263 k-points) to 17 s (bands at 219 k-points) on 16 vCPUs, summing to 36 s.", "BoltzTraP2, band interpolation and Boltzmann transport (6 atoms, 4 bands, 548 irreducible k-points): 29 s on 4 vCPUs (AMD EPYC).", "Together these used 13 vCPU-minutes."]}}